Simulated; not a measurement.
{"formula": "Ca2CoAlO5", "space_group": "P1", "property": "refractive index and optical absorption", "method": {"name": "r²SCAN+U by independent particles, moved to HSE06's gap, without excitons, local fields, phonons or spin–orbit coupling", "program": "dft", "known_error": "We have no test on magnets, and in our tests on 54 other crystals with direct gaps over 1.2 eV, it missed the refractive index measured below the gap by 3% on average."}, "notes": ["The onsets share the error of HSE06's gap. In our tests on 44 magnetic insulators of 3d metals, HSE06 missed the measured gap, mostly an edge of absorption, by 0.7 eV on average, and was usually too wide.", "Coordinates of k are in the reciprocal axes of the conventional cell.", "The remaining notes are on the crystal's structure and ground state.", "In our tests on oxides, the gap in r²SCAN with a U missed measured ones by 0.5 eV on average, and was about as often too wide as too narrow.", "r²SCAN+U can choose the wrong magnetic order, or give one to a crystal that really has none.", "With a U, an order of the d orbitals can distort a crystal far more than it really does."], "caution": "Some of these results are doubtful; see the notes after them.", "values": {"refractive_index_at_long_wavelengths": 2.13, "electronic_permittivity": 4.54, "refractive_index_at_589_nm": 2.64, "refractive_index_at_589_nm_by_polarisation": {"nearly perpendicular to the ab plane": 2.12, "at 28° from a": 2.73, "at 29° from b": 3.0}, "birefringence_at_long_wavelengths": 0.432, "birefringence_at_589_nm": 0.881, "abbe_number": null, "onset_of_direct_absorption_at_1_per_μm_eV": 2.08, "onset_above_band_gap_eV": 0.12, "onset_of_direct_absorption_at_10_per_μm_eV": 2.33, "direct_absorption_at_589_nm_per_μm": 2.1, "efficiency_of_an_ideal_solar_cell_0.5_μm_thick_by_direct_absorption_percent": 19.3}, "structure": {"cell": {"a": 5.227, "b": 5.532, "c": 8.222, "alpha": 109.07, "beta": 108.2, "gamma": 90.99}, "sites": [["Ca", "1a", 0, 0, 0], ["Ca", "1a", 0.2176, 0.2818, 0.4393], ["Ca", "1a", 0.4938, 0.5603, 0.9978], ["Ca", "1a", 0.715, 0.7196, 0.4395], ["Co", "1a", 0.1158, 0.64, 0.2183], ["Co", "1a", 0.617, 0.14, 0.2186], ["Al", "1a", 0.3223, 0.9662, 0.7223], ["Al", "1a", 0.8215, 0.3147, 0.7162], ["O", "1a", 0.2964, 0.7168, 0.522], ["O", "1a", 0.3478, 0.3874, 0.1916], ["O", "1a", 0.3771, 0.9149, 0.2451], ["O", "1a", 0.4859, 0.2503, 0.7197], ["O", "1a", 0.4933, 0.9359, 0.9333], ["O", "1a", 0.7815, 0.3459, 0.505], ["O", "1a", 0.8523, 0.3721, 0.193], ["O", "1a", 0.8803, 0.8868, 0.2461], ["O", "1a", 0.985, 0.0331, 0.7191], ["O", "1a", 0.9963, 0.5659, 0.9172]], "relaxed_in": "r²SCAN+U (U = 2.3 eV on Co)", "starting_structure": "a calculated one from the Materials Project"}, "ground_state": {"method": "r²SCAN+U", "program": "dft", "energy_above_hull_meV_per_atom": 36, "magnetic_order": "ferromagnetic", "kind_of_order_is_decided_in_this_method": false}, "notes_on_the_results": {"notes": ["Every transition is moved up by 1.30 eV, which makes the least direct gap 2.08 eV, as in HSE06. The band gap in HSE06 is 1.96 eV, and without phonons nothing is absorbed between the two.", "The transition across r²SCAN+U's least direct gap, at the zone-boundary point k = (0.5, −0.5, 0), is forbidden or nearly so: its Kane energy 2|p|²/m is under 0.01 eV. No transition at that point up to 3.0 eV higher has a mean Kane energy of 1 eV.", "The polarisations' onsets lie close together: their spread, from where one reaches 1 per μm to where all do, is 0.04 eV.", "Up to 9 eV, the mean ε₂, smoothed by 0.1 eV, has peaks of 3.4 at 2.5 eV, 3.7 at 3.1 eV, 3.1 at 3.8 eV and 1.1 at 6.1 eV.", "Light of 589 nm lies above the direct gap, so the index there is the real part of a complex one, which we haven't tested and which can change fast with the wavelength. The mean index doesn't rise from 656 nm to 486, where it is 2.39 and 2.29, so it has no Abbe number.", "Sunlight (AM1.5G) offers 15.5 mA/cm² above the band gap of 1.96 eV, of which a film 500 nm thick on a mirror, with no reflection at its front, absorbs 12.7 by direct transitions. With only the radiative loss of a perfect absorber with that gap, a film's efficiency would be 19.3%. That is as uncertain as the absorption near the edge.", "The shift exceeds the gap that it corrects, so the strength of the absorption near the edge is uncertain. Where that absorption is strong, the index is uncertain too, even at long wavelengths. In a magnet one shift for all transitions is crude, and those within an ion's own shell, which colour many such crystals, are missing.", "The remaining notes are on the crystal's structure and ground state.", "The crystal's relaxation began in space group C2 with 18 atoms in the primitive cell, and didn't keep that symmetry.", "The magnetic order is undecided, since an order that lay near or below parallel spins in rougher runs has no final run on this structure."]}, "run_times": {"this_property": ["HSE06 single point with band energies (18 atoms, 48 k-points, bands at 7 k-points, spin-polarised): 2.0 min on 16 vCPUs (Intel Xeon).", "r²SCAN+U single point with independent-particle optics (18 atoms, 245 k-points, 152 bands, k·p interpolation between the k-points, spin-polarised): 3.2 min on 16 vCPUs (AMD EPYC).", "r²SCAN+U single point with independent-particle optics (18 atoms, 245 k-points, 1 k-point for the optics, 53 empty bands, spin-polarised): 6.0 min on 16 vCPUs (Intel Xeon).", "Together these used 3.0 vCPU-hours."]}}